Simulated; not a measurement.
{"formula": "BaCuScTe2Se", "space_group": "Cmcm", "property": "self-trapping of a carrier as a small polaron", "of": {"carrier": "electron"}, "method": {"name": "r²SCAN+rVV10 supercell at one k-point, searched from several distortions in PBEsol, with the carrier's self-interaction avoided by taking its energy from an orbital of the distorted, neutral cell and its forces from a run with a twentieth of it", "program": "VASP 6.6.1, with our DFT code for the permittivities", "known_error": "In 34 cases in oxides and halides, of which only three were free holes, it agreed with measurement on whether a carrier traps itself."}, "notes": ["A starting distortion around a single atom was calculated for Sc, and for no other element.", "Only a few of the crystal's bonds and sites were distorted, so a trap elsewhere isn't ruled out.", "The values leave out spin–orbit coupling.", "The remaining notes are on the crystal's structure and ground state.", "r²SCAN+rVV10 puts Cu's and Ag's filled d levels too high, so such a compound's gap is typically 0.6 to 1.1 eV too narrow, and can close.", "With spin–orbit coupling a gap in r²SCAN+rVV10 is usually too narrow, so it needn't be nearer the real one than the gap without."], "structure": {"cell": {"a": 4.225, "b": 14.522, "c": 10.556}, "sites": [["Ba", "4c", 0, 0.2656, 0.25], ["Cu", "4c", 0, 0.5277, 0.25], ["Sc", "4a", 0, 0, 0], ["Te", "8f", 0, 0.3652, 0.5535], ["Se", "4c", 0, 0.9393, 0.25]], "relaxed_in": "r²SCAN+rVV10", "starting_structure": "a calculated one from the Open Quantum Materials Database"}, "values": {"trapping_energy_eV": 0.0}, "ground_state": {"method": "r²SCAN+rVV10", "program": "our DFT code", "energy_above_hull_meV_per_atom": 4, "magnetic_order": "none"}, "notes_on_the_results": {"notes": ["The supercell has 48 atoms, and its images lie 9.6 Å apart. In that cell, at one mean-value k-point, away from Γ, VASP relaxed two starting distortions with PBEsol, in which none bound the electron, and then the likeliest of them with r²SCAN+rVV10. In r²SCAN+rVV10, at that k-point, the undistorted cell's lowest empty orbital is 72% on Sc, 11% on Ba, 8% on Te and 6% on Cu, counting only what lies within spheres about the atoms, which would miss much of it if it is s-like.", "No self-trapped electron was found. From the likeliest starting structure it spread too far to count as localised in both functionals, even when the forces that it exerts on the atoms were artificially increased. So the trapping energy is given as 0. A large polaron, wider than the cell, isn't ruled out."]}, "run_times": {"this_property": ["Our DFT code, r²SCAN single point, 2 runs (12 atoms): 16 s (48 k-points) and 30 s (144 k-points) on 4 vCPUs (AMD EPYC).", "Our DFT code, r²SCAN single point with band energies (12 atoms, 96 k-points, bands at 99 k-points): 16 s on 16 vCPUs (AMD EPYC).", "Our DFT code, r²SCAN single point with band energies (12 atoms, 96 k-points, bands at 8 k-points): 22 s on 4 vCPUs (AMD EPYC).", "Our DFT code, r²SCAN DFPT Γ-point phonons, permittivity and Born charges with their ground state (12 atoms, 96 k-points, 324-point k-mesh for the density and further k-points of its own for the field's response): 3.1 min on 16 vCPUs (AMD EPYC).", "pydefect, finite-size charge corrections: 3 s on 4 vCPUs (AMD EPYC)."]}}